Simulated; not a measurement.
{"formula": "Zr2FeCu", "space_group": "P4/mmm", "property": "relaxed structure and formation energy", "method": {"name": "r²SCAN", "program": "dft", "known_error": "On magnetic metals in our tests, it missed measured formation enthalpies by 0.08 eV per atom and volumes by 2% on average. Its competing phases and elements may have used any of our builds. Put on one zero, their energies agreed within 0.13 meV per atom in nine of ten, but about one magnetic run in fifty ended in another state."}, "notes": ["A learned potential took the relaxation's first steps, and DFT finished it. No distortion of lower symmetry was looked for, except any that an order of spins or orbitals brings, so the crystal may be unstable against one.", "The hull is built from a list of measured and predicted phases of these elements, in the same method. Most of those were relaxed by a learned potential and then loosely by DFT, which in a few left the potential's cell as it was.", "In our tests the cohesive energies of 22 transition metals missed by 0.4 eV per atom on average, and a compound carries its elements' errors in proportion.", "The states at the Fermi level are averaged over about 0.1 eV.", "The formation energy is relative to ω-Zr (lower in r²SCAN than its usual form), ferromagnetic bcc Fe and fcc Cu.", "r²SCAN puts the magnetic metals Cr, Fe and Co too low in energy beside many of their compounds, so one that has been made can seem unstable, most of all where that element is among its competing phases. In our tests, the formation energies of CoSb, Co₂P, Zr₂Co, HfCo₂, FeGe, FeSi and Cr₃Si lay about 0.1 to 0.2 eV per atom above measured ones, but those of Pt's alloys with Cr or Fe (CrPt₃, FePt, FePt₃ and Fe₃Pt) lay about as far below.", "r²SCAN can give a metal moments that are too large, or that the real one lacks, and can choose the wrong order."], "structure": {"cell": {"a": 3.247, "c": 6.443}, "sites": [["Zr", "2g", 0, 0, 0.2418], ["Fe", "1c", 0.5, 0.5, 0], ["Cu", "1d", 0.5, 0.5, 0.5]], "relaxed_in": "r²SCAN", "before_relaxation": {"source": "a calculated one from the Alexandria database", "space_group": "P4/mmm", "cell": {"a": 3.22, "c": 6.529}, "sites": [["Zr", "2g", 0, 0, 0.2394], ["Fe", "1c", 0.5, 0.5, 0], ["Cu", "1d", 0.5, 0.5, 0.5]]}}, "values": {"formation_energy_eV_per_atom": -0.092, "energy_above_hull_meV_per_atom": 72, "cohesive_energy_eV_per_atom": 5.08, "band_gap_eV": 0.0, "states_at_fermi_level_per_eV_per_atom": 0.82, "unenhanced_sommerfeld_coefficient_mJ_per_K2_per_mol_of_atoms": 1.93, "density_g_per_cm3": 7.38, "volume_Å3_per_atom": 16.98, "magnetic_order": "antiferromagnetic", "kind_of_order_is_decided_in_this_method": true, "net_moment_μB_per_formula_unit": 0.0, "dimensions_of_bonding": 3, "is_polar": false, "nearest_neighbours_Å": {"Zr–Fe": 2.77, "Zr–Cu": 2.84}, "neighbours": {"Zr": "4 Fe at 2.77 Å, 4 Cu at 2.84 Å and 6 Zr (1 at 3.12, 4 at 3.25 and 1 at 3.33 Å)", "Fe": "8 Zr at 2.77 Å, 2 Cu at 3.22 Å and 4 Fe at 3.25 Å", "Cu": "8 Zr at 2.84 Å, 2 Fe at 3.22 Å and 4 Cu at 3.25 Å"}, "lowest_mixture_of_other_formulas": [{"formula": "Zr2Cu", "space_group": "I4/mmm", "share_of_atoms": 0.462, "formation_energy_eV_per_atom": -0.128, "structure_is_from": "the Materials Project"}, {"formula": "ZrFe2", "space_group": "Fd-3m", "share_of_atoms": 0.375, "formation_energy_eV_per_atom": -0.199, "structure_is_from": "the Materials Project"}, {"formula": "Zr7Cu10", "space_group": "Cmce", "share_of_atoms": 0.164, "formation_energy_eV_per_atom": -0.183, "structure_is_from": "the Materials Project"}], "energy_above_that_mixture_meV_per_atom": 72}, "notes_on_the_results": {"notes": ["Another structure of this formula, one built by analogy with a form of Zr₂OsCu, in space group Fm-3m, lies 17 meV per atom above the crystal."]}, "run_times": {"relaxation_and_ground_state": ["The learned potential PET-OMat, first guess at the structure, which DFT may not use (4 atoms): 7 s on 4 vCPUs (Intel Xeon).", "r²SCAN single point, 3 runs (4 atoms, spin-polarised): from 10 s (128 k-points) to 24 s (648 k-points, light settings) on 4 vCPUs (AMD EPYC), summing to 50 s.", "r²SCAN relaxation (4 atoms, 576 k-points, spin-polarised, 6 steps): 20 s on 4 vCPUs (AMD EPYC).", "r²SCAN relaxation, 4 runs (spin-polarised): from 13 s (8 atoms, 256 k-points, 5 steps) to 24 s (4 atoms, 3,200 k-points, 5 steps) on 16 vCPUs (AMD EPYC), summing to 74 s.", "r²SCAN single point, 13 runs (light settings): from 7 s (4 atoms, 648 k-points) to 39 s (16 atoms, 162 k-points, spin-polarised) on 4 vCPUs (AMD EPYC), summing to 3.8 min.", "r²SCAN single point, 2 runs (spin-polarised): 19 s (16 atoms, 180 k-points, light settings) and 22 s (8 atoms, 1,600 k-points) on 16 vCPUs (AMD EPYC).", "r²SCAN single point with band energies (8 atoms, 1,600 k-points, bands at 175 k-points, spin-polarised): 26 s on 16 vCPUs (AMD EPYC).", "Together these used 58 vCPU-minutes."]}}